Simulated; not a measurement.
{"formula": "CeNF", "space_group": "P4/nmm", "property": "refractive index and optical absorption", "method": {"name": "r²SCAN by independent particles, moved to HSE06's gap, without excitons, local fields, phonons or spin–orbit coupling", "program": "dft", "known_error": "In our tests on 54 crystals with direct gaps over 1.2 eV, it missed the refractive index measured below the gap by 3% on average, while Abbe numbers were about a quarter too high, and absorption near the edge was often only half the measured."}, "notes": ["r²SCAN misplaces the f levels of Ce, so the transitions from or to them are unreliable.", "The onsets share the error of HSE06's gap. In our three tests on gaps that end in an empty f level, HSE06 without spin–orbit coupling lay 0 to 1.1 eV above the measured optical gap.", "Coordinates of k are in the reciprocal axes of the conventional cell.", "The remaining notes are on the crystal's structure and ground state.", "The gap in r²SCAN is typically 20 to 30% too narrow, by our tests."], "caution": "Some of these results are doubtful; see the notes after them.", "values": {"refractive_index_at_long_wavelengths": 2.59, "electronic_permittivity": 6.7, "refractive_index_at_589_nm": 3.0, "refractive_index_at_589_nm_by_polarisation": {"across c": 3.15, "along c": 2.7}, "birefringence_at_long_wavelengths": 0.289, "birefringence_at_589_nm": 0.447, "abbe_number": null, "onset_of_direct_absorption_at_1_per_μm_eV": 2.56, "onset_above_band_gap_eV": 0.07, "onset_of_direct_absorption_at_10_per_μm_eV": 2.66, "direct_absorption_at_589_nm_per_μm": 0, "efficiency_of_an_ideal_solar_cell_0.5_μm_thick_by_direct_absorption_percent": 11.0}, "structure": {"origin_choice": 2, "cell": {"a": 3.922, "c": 5.708}, "sites": [["Ce", "2c", 0.25, 0.25, 0.206], ["N", "2a", 0.75, 0.25, 0], ["F", "2b", 0.75, 0.25, 0.5]], "relaxed_in": "r²SCAN", "starting_structure": "a calculated one, made by putting other elements into a structure from the Materials Project or the Crystallography Open Database and relaxing it with the learned potential PET-OMat"}, "ground_state": {"method": "r²SCAN", "program": "dft", "energy_above_hull_meV_per_atom": 0, "magnetic_order": "none"}, "notes_on_the_results": {"notes": ["Every transition is moved up by 1.14 eV, which makes the least direct gap 2.56 eV, as in HSE06. The band gap in HSE06 is 2.49 eV, and without phonons nothing is absorbed between the two.", "The transition across r²SCAN's least direct gap, at a point near k = (0.29, 0.29, 0.5), is weak: its Kane energy 2|p|²/m is 0.05 eV, as a mean over polarisations (0.08 across c and 0.00 along c). No transition at that point up to 3.0 eV higher has a mean Kane energy of 1 eV.", "Some polarisation reaches 1 per μm at 2.56 eV, and at 2.70 eV all of them do, a spread of 0.14 eV. By axis, it is first reached at 2.56 eV across c and 2.70 eV along c.", "Up to 10 eV, the mean ε₂, smoothed by 0.1 eV, has peaks of 14 at 3.0 eV, 6.9 at 4.7 eV, 2.3 at 6.8 eV and 6.4 at 8.3 eV.", "The mean index rises by 0.8356 from 656 to 486 nm, for an Abbe number of 2.4, which doesn't count, since the crystal absorbs at or near those wavelengths.", "Sunlight (AM1.5G) offers 6.4 mA/cm² above the band gap of 2.49 eV, of which a film 500 nm thick on a mirror, with no reflection at its front, absorbs 5.5 by direct transitions. With only the radiative loss of a perfect absorber with that gap, a film's efficiency would be 11.0%.", "Spin–orbit coupling, which is left out, narrows the band gap by 0.10 eV, and may move the onsets by as much."]}, "run_times": {"this_property": ["HSE06 single point with band energies (6 atoms, 245 k-points, bands at 10 k-points): 79 s on 16 vCPUs (AMD EPYC).", "r²SCAN single point with independent-particle optics (6 atoms, 245 k-points, 68 bands, k·p interpolation between the k-points): 25 s on 4 vCPUs (AMD EPYC).", "r²SCAN single point with independent-particle optics (6 atoms, 245 k-points, 1 k-point for the optics, 33 empty bands): 10 s on 4 vCPUs (Intel Xeon).", "Together these used 23 vCPU-minutes."]}}